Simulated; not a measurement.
{"formula": "CuTi6N4", "space_group": "Cmcm", "property": "orbital make-up of the electronic states", "method": {"name": "r²SCAN, with Löwdin's projections of the states", "program": "our DFT code", "known_error": "In our tests on 61 crystals, our DFT code and VASP agreed within 0.05 eV on a centre and 1 point on a share nine times in ten, but another choice of orbitals often changes a share by 10 to 60% of itself, and typically moves a centre by 0.1 eV, or by 0.3 for an early metal's d and 0.7 for a metal's p."}, "notes": ["Our DFT code projects the states on free atoms' orbitals, made orthogonal by Löwdin's method, and our own script averages over energy, so counts and shares are approximate.", "A shell's centre is the mean energy of the middle 80% of its filled states, over all its element's atoms, and its marks are the means around their 10% and 90% points. Its count includes its share of the bonds, so a formally empty shell has one too.", "What a shell has below the lowest energy that is counted, as in the 2s bands of N, O and F, is left out, so its count can be short.", "Energies are from the Fermi level, and states are counted down to −12 eV. A shell may have gaps between its marks, so its centre is a mean and needn't be a level. Weight in a distant band can pull a mark far out, and the centre too.", "Densities of states are of both spins, and are converged to about 5%, except beside narrow peaks and in dips. Those at the Fermi level are averaged over about 0.1 eV, so beside a steep edge they take in its tail.", "The rest of the states lies in shells that aren't named, such as most elements' outer s, or in no orbital, as between the atoms. Most metals' empty p shells aren't projected on, so their neighbours' counts and shares take in part of that weight."], "structure": {"cell": {"a": 3.043, "b": 10.146, "c": 15.778}, "sites": [["Cu", "4c", 0, 0.1592, 0.25], ["Ti", "4a", 0, 0, 0], ["Ti", "4c", 0, 0.8527, 0.25], ["Ti", "8f", 0, 0.2774, 0.0792], ["Ti", "8f", 0, 0.4636, 0.6499], ["N", "8f", 0, 0.0924, 0.6216], ["N", "8f", 0, 0.3624, 0.5398]], "relaxed_in": "r²SCAN", "starting_structure": "a calculated one from the Alexandria database"}, "values": {"filled_shells": {"Cu 3d": {"electrons_per_atom": 9.6, "centre_eV": -3.76, "lower_mark_eV": -4.3, "upper_mark_eV": -3.1}, "Ti 3d": {"electrons_per_atom": 2.7, "centre_eV": -2.91, "lower_mark_eV": -6.2, "upper_mark_eV": -0.4}, "N 2p": {"electrons_per_atom": 4.2, "centre_eV": -5.46, "lower_mark_eV": -6.9, "upper_mark_eV": -4.1}}, "states_at_the_fermi_level_per_eV_per_atom": 0.44, "mean_states_per_eV_per_atom_in_ranges_from_the_fermi_level": {"−1.5 to 0 eV": 0.47, "−0.3 to 0 eV": 0.41, "0 to 0.3 eV": 0.43, "0 to 1.5 eV": 0.62}, "shares_at_the_fermi_level_percent": {"Ti 3d": 86, "N 2p": 5, "Cu 3d": 3, "the rest": 5}, "states_at_the_fermi_level_per_eV_per_atom_of_its_element": {"Cu 3d": 0.15, "Ti 3d": 0.69, "N 2p": 0.066}}, "ground_state": {"method": "r²SCAN", "program": "our DFT code", "energy_above_hull_meV_per_atom": 7, "magnetic_order": "none"}, "notes_on_the_results": {"notes": ["Within 1.5 eV of the Fermi level the density of states, per eV and atom and averaged over about 0.1 eV, is highest (0.90) at +1.05 eV. Within 1.5 eV of the Fermi level it is lowest (0.38) at −0.90 eV."]}, "run_times": {"this_property": ["Our DFT code, r²SCAN single point with density of states (22 atoms, 432 k-points, 2,420-point k-mesh for the density of states): 1.7 min on 16 vCPUs (AMD EPYC)."]}}